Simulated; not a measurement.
{"material": "amorphous SiO₂/largely crystalline HfO₂ with an oxide layer of 75% Y and 25% La", "family": "dipole layers between amorphous silica and largely crystalline hafnia", "design": {"dopant": "Y", "codopant": "La", "share": 25}, "added_cations_1e14_per_cm2": {"La": 1.81, "Y": 5.44}, "method": "Learned potentials made this structure. NEP89 quenched the two films, and PET-MAD relaxed them, and then, with every mass set to 25 u, melted the middle of the stack at 5000 K, held it at 3200 K for 4.5 ps, cooled it to 1400 K in 9 ps and then to 100 K, and relaxed it. r²SCAN at 500 eV (PAW, Γ point, dipole correction) then relaxed it for up to 12 steps, towards 0.12 eV/Å. Atoms tagged 0 stayed where the potentials put them, and those tagged 2 moved as one body. The undoped stacks' and crystalline oxides' values were calculated beforehand in the DFT code, with the same PAW files. A threshold shift is the vacuum step of a blank, which is the same stack with a layer of HfO₂, less this stack's.", "check_against_measurements": "This method missed its check: for six elements, differences between mean shifts were 0.32 V off, where 0.25 was allowed and predicting no change gives 0.44. That supports a large change's direction, and not its size. The other quantities are unchecked. Measured with Y alone, in other stacks: −0.14 V for 0.1 nm of its oxide, and −0.22 V for 0.7 nm (Zheng et al., IEEE Transactions on Electron Devices, 2022).", "limits": "There is no silicon channel, gate metal or fixed charge, and the layer was put at the interface by hand. The potentials have no explicit long-range electrostatics. PET-MAD's energies favour large dipoles more than r²SCAN's do, so it probably exaggerates differences between layers. The slab's free faces can set its gap. The melt's height is fixed by an assumed volume for each oxide, which the added thickness mostly repeats.", "note": "This is one small glass. Its step scatters from glass to glass by 0.6 to 1.2 V, depending on the layer, so only the mean of many is a prediction. A state's shares are as the DFT code divides it among the atoms, and another division would give other shares.", "zero_of_the_shifts": "The blank only adds HfO₂ to HfO₂, which should shift nothing, yet its vacuum step lies 0.26 ± 0.05 V from that of the stack with no layer, for an unknown cause. So the zero of these shifts is unsure by about that much, and those from the blank were mostly more negative than the measured ones.", "threshold_shift_of_all_cells_V": {"mean": -0.357, "standard_error": 0.072, "cells": 128, "mean_from_the_stack_with_no_layer": -0.092}, "r2SCAN": {"vacuum_step_hafnia_less_silica_eV": -1.366, "slab_gap_eV": 4.196, "highest_filled_state_shares": {"O": 0.94, "Si": 0.01, "Hf": 0.02, "Y": 0.02, "La": 0.01}, "lowest_empty_state_shares": {"O": 0.39, "Si": 0.0, "Hf": 0.61, "Y": 0.0, "La": 0.0}, "threshold_shift_V": 0.57, "largest_force_left_eV_per_angstrom": 0.443, "dopants": {"La": {"effective_coordination_number": 5.2, "oxygen_bond_angstrom": 2.412, "share_of_its_oxygens_on_Si": 0.45, "share_of_its_oxygens_on_Hf": 0.45}, "Y": {"effective_coordination_number": 5.23, "oxygen_bond_angstrom": 2.244, "share_of_its_oxygens_on_Si": 0.52, "share_of_its_oxygens_on_Hf": 0.4}}, "Si_O_Si_bridges": 42, "oxygens_on_one_Si": 12, "O_O_bonds": 0}, "structure_from_the_learned_potentials": {"cell_angstrom": [10.5, 10.5, 29.0], "elements": "O Si O O Si O O O Si O O O Si Si O O Si O O Si Si Si O O O O O O O Si Si O O Si O Si Si O Si O O O O O O O Si O O Si O Si O Si O Si O O O Si O O O Si O O Si Si O O O O O O Hf O O Hf O Hf O Hf O O Hf O O O O O O Hf O O Hf Hf O O Hf O Hf O O O O O O Hf Hf Hf O Hf O Hf Hf O Hf O O O O Hf O O O Hf Hf O O Hf O O O Hf O O Hf O O O Hf O O O O O Y Y Y Y O O O Y La O O O Y O O O La O", "tags": "11101001111001111000000001101101110011010000100011111010011010010000101122212222121121212211212111112211211111222112112211221221122212111222122111111111111111111111", "positions_angstrom": [[5.201, 5.214, 17.927], [8.364, 10.178, 12.179], [6.019, 6.234, 9.23], [5.727, 4.44, 7.485], [3.632, 8.194, 11.884], [9.86, 3.636, 6.085], [4.069, 10.345, 7.824], [8.025, 7.617, 10.739], [1.936, 2.66, 10.479], [6.863, 3.863, 9.832], [3.466, 8.849, 15.291], [3.89, 1.062, 5.481], [5.192, 7.603, 6.269], [6.151, 1.278, 11.24], [1.62, 4.013, 9.645], [3.326, 5.67, 9.09], [1.724, 5.58, 9.253], [2.062, 2.992, 5.834], [9.553, 6.292, 6.243], [6.739, 4.906, 8.642], [4.602, 10.347, 6.278], [10.162, 10.208, 6.711], [0.714, 2.523, 8.021], [4.682, 3.587, 5.397], [3.867, 2.398, 7.74], [8.35, 8.803, 13.112], [4.781, 8.251, 13.094], [0.279, 1.008, 5.914], [8.883, 2.281, 9.139], [8.532, 8.694, 9.598], [3.622, 2.554, 6.12], [1.158, 6.33, 10.548], [5.103, 1.944, 12.233], [8.638, 7.42, 12.246], [6.201, 0.14, 6.446], [4.479, 6.776, 9.113], [1.106, 6.456, 12.166], [0.616, 1.651, 10.426], [4.22, 1.172, 8.766], [3.087, 1.575, 9.916], [7.399, 4.626, 5.509], [4.439, 8.884, 5.571], [8.222, 4.952, 7.956], [5.248, 6.187, 5.474], [5.576, 1.093, 9.693], [1.017, 6.368, 7.95], [5.783, 4.693, 5.892], [9.318, 7.638, 8.579], [10.052, 0.407, 15.882], [10.284, 1.108, 14.371], [10.259, 7.369, 12.312], [4.769, 9.295, 14.463], [9.18, 0.664, 13.206], [8.778, 4.847, 6.409], [6.767, 10.383, 11.883], [7.301, 9.563, 6.949], [8.658, 9.953, 6.17], [2.228, 2.872, 12.021], [0.878, 5.216, 13.169], [10.303, 7.266, 7.334], [7.578, 2.071, 11.37], [10.142, 0.188, 8.265], [4.367, 7.405, 7.639], [8.224, 3.139, 10.343], [7.586, 9.566, 8.551], [0.325, 8.695, 6.681], [10.347, 1.604, 9.032], [0.586, 2.57, 6.406], [9.227, 4.085, 11.119], [6.732, 8.081, 6.546], [9.074, 9.848, 10.712], [3.01, 9.622, 11.649], [8.64, 9.341, 21.589], [5.14, 6.618, 21.788], [1.641, 8.093, 23.174], [8.613, 7.68, 17.774], [3.382, 1.697, 23.597], [10.387, 0.256, 22.067], [5.133, 4.089, 21.591], [10.387, 5.505, 22.074], [8.978, 2.428, 18.181], [5.142, 8.092, 23.178], [3.398, 5.273, 19.922], [8.468, 10.281, 17.868], [6.888, 0.254, 22.075], [7.094, 6.532, 16.061], [6.886, 1.694, 23.603], [6.697, 2.764, 19.357], [10.39, 9.388, 23.541], [1.638, 6.618, 21.786], [5.172, 7.832, 17.832], [8.51, 3.952, 19.515], [1.637, 1.369, 21.782], [3.38, 7.958, 19.569], [8.634, 2.841, 23.178], [1.688, 8.996, 19.406], [6.887, 7.972, 19.651], [7.326, 3.916, 14.39], [6.944, 1.16, 18.151], [5.088, 0.298, 18.017], [1.634, 2.84, 23.175], [6.893, 9.388, 23.551], [1.754, 5.227, 17.863], [4.377, 4.1, 14.304], [3.39, 6.948, 23.597], [3.596, 2.794, 19.268], [3.303, 10.483, 19.888], [5.121, 4.065, 19.53], [10.32, 0.919, 17.946], [3.473, 6.576, 17.835], [10.387, 1.694, 23.599], [3.388, 5.505, 22.073], [8.639, 6.619, 21.787], [3.213, 1.305, 17.976], [1.748, 4.02, 19.426], [8.637, 1.371, 21.785], [10.451, 6.596, 17.331], [10.355, 0.029, 19.783], [3.392, 9.391, 23.549], [10.391, 6.946, 23.602], [6.866, 2.064, 16.399], [8.66, 8.961, 19.471], [5.145, 9.339, 21.593], [5.138, 1.367, 21.789], [6.9, 5.268, 19.966], [8.641, 8.092, 23.175], [6.887, 5.504, 22.076], [3.374, 2.254, 16.311], [1.736, 7.775, 17.569], [3.387, 0.255, 22.072], [6.878, 4.137, 23.552], [1.644, 9.34, 21.588], [1.232, 2.326, 18.405], [5.134, 2.842, 23.177], [6.891, 10.486, 19.951], [10.377, 4.756, 19.891], [5.096, 9.184, 19.427], [8.629, 4.091, 21.594], [6.892, 6.944, 23.603], [1.635, 4.089, 21.592], [6.828, 6.563, 18.101], [10.38, 4.136, 23.548], [3.383, 4.14, 23.549], [4.57, 0.372, 14.163], [3.506, 6.095, 15.92], [2.53, 7.158, 12.546], [3.054, 0.969, 12.615], [8.532, 3.7, 16.159], [1.478, 9.262, 15.68], [5.578, 2.375, 14.556], [10.081, 2.705, 14.605], [8.42, 5.098, 17.933], [4.262, 7.644, 10.473], [8.16, 8.466, 15.658], [2.241, 4.306, 15.213], [10.45, 7.922, 19.493], [7.962, 6.232, 13.068], [1.665, 10.357, 17.697], [9.267, 4.4, 13.173], [10.292, 5.108, 16.019], [1.261, 0.52, 14.041], [10.312, 7.856, 15.769], [5.606, 5.999, 14.422], [6.192, 9.009, 15.14]]}, "structure_after_r2SCAN": {"cell_angstrom": [10.5, 10.5, 29.0], "elements": "O Si O O Si O O O Si O O O Si Si O O Si O O Si Si Si O O O O O O O Si Si O O Si O Si Si O Si O O O O O O O Si O O Si O Si O Si O Si O O O Si O O O Si O O Si Si O O O O O O Hf O O Hf O Hf O Hf O O Hf O O O O O O Hf O O Hf Hf O O Hf O Hf O O O O O O Hf Hf Hf O Hf O Hf Hf O Hf O O O O Hf O O O Hf Hf O O Hf O O O Hf O O Hf O O O Hf O O O O O Y Y Y Y O O O Y La O O O Y O O O La O", "tags": "11101001111001111000000001101101110011010000100011111010011010010000101122212222121121212211212111112211211111222112112211221221122212111222122111111111111111111111", "positions_angstrom": [[4.935, 4.556, 17.357], [8.363, 10.066, 12.01], [6.018, 6.242, 9.217], [5.727, 4.44, 7.485], [3.592, 8.251, 11.852], [9.86, 3.636, 6.085], [4.069, 10.345, 7.824], [7.85, 7.597, 10.621], [1.946, 2.681, 10.493], [6.879, 3.891, 9.857], [3.525, 8.984, 15.427], [3.89, 1.062, 5.481], [5.192, 7.603, 6.269], [6.19, 1.169, 11.012], [1.59, 4.061, 9.713], [3.365, 5.617, 8.987], [1.774, 5.596, 9.216], [2.062, 2.992, 5.834], [9.553, 6.292, 6.243], [6.739, 4.906, 8.642], [4.602, 10.347, 6.278], [10.162, 10.208, 6.711], [0.714, 2.523, 8.021], [4.682, 3.587, 5.397], [3.867, 2.398, 7.74], [8.34, 8.714, 12.965], [4.643, 8.155, 13.145], [0.279, 1.008, 5.914], [8.899, 2.296, 9.175], [8.499, 8.649, 9.54], [3.622, 2.554, 6.12], [1.361, 6.496, 10.481], [5.065, 1.802, 11.919], [8.427, 7.312, 12.101], [6.201, 0.14, 6.446], [4.479, 6.776, 9.113], [1.087, 6.523, 12.057], [0.651, 1.649, 10.415], [4.22, 1.172, 8.766], [3.123, 1.623, 9.923], [7.399, 4.626, 5.509], [4.439, 8.884, 5.571], [8.222, 4.952, 7.956], [5.248, 6.187, 5.474], [5.672, 1.07, 9.474], [1.017, 6.368, 7.95], [5.783, 4.693, 5.892], [9.318, 7.638, 8.579], [9.894, 0.298, 15.456], [10.387, 0.854, 13.981], [10.018, 6.977, 12.158], [4.793, 9.265, 14.473], [9.14, 0.615, 12.935], [8.778, 4.847, 6.409], [6.785, 10.26, 11.635], [7.301, 9.563, 6.949], [8.658, 9.953, 6.17], [2.26, 2.854, 12.048], [1.12, 5.234, 12.982], [10.303, 7.266, 7.334], [7.544, 2.018, 11.315], [10.142, 0.188, 8.265], [4.367, 7.405, 7.639], [8.234, 3.152, 10.39], [7.586, 9.566, 8.551], [0.325, 8.695, 6.681], [10.347, 1.604, 9.032], [0.586, 2.57, 6.406], [9.216, 4.093, 11.179], [6.732, 8.081, 6.546], [9.169, 9.709, 10.623], [3.294, 9.702, 11.356], [8.401, 8.603, 21.02], [4.901, 5.88, 21.219], [1.402, 7.355, 22.605], [8.461, 6.865, 17.324], [3.143, 0.959, 23.029], [10.148, -0.482, 21.499], [4.894, 3.351, 21.023], [10.148, 4.767, 21.506], [8.746, 1.648, 17.834], [4.903, 7.354, 22.61], [3.165, 4.576, 19.378], [8.32, 9.5, 17.271], [6.649, -0.484, 21.506], [6.743, 6.215, 15.587], [6.647, 0.956, 23.034], [6.41, 2.047, 18.755], [10.151, 8.65, 22.972], [1.399, 5.88, 21.217], [4.959, 7.203, 17.343], [8.216, 3.256, 18.944], [1.398, 0.631, 21.213], [3.185, 7.272, 19.076], [8.395, 2.103, 22.61], [1.518, 8.342, 18.867], [6.68, 7.269, 19.109], [7.63, 3.528, 14.053], [6.765, 0.461, 17.537], [4.878, -0.268, 17.512], [1.396, 2.102, 22.606], [6.654, 8.65, 22.982], [1.574, 4.597, 17.275], [4.456, 3.635, 14.049], [3.151, 6.21, 23.029], [3.352, 2.138, 18.578], [3.071, 9.797, 19.326], [4.875, 3.356, 18.946], [10.135, 0.224, 17.505], [3.302, 5.961, 17.36], [10.148, 0.955, 23.03], [3.149, 4.767, 21.504], [8.4, 5.881, 21.218], [2.971, 0.609, 17.309], [1.51, 3.366, 18.843], [8.398, 0.633, 21.217], [10.369, 6.089, 16.873], [10.13, -0.74, 19.305], [3.153, 8.652, 22.981], [10.152, 6.208, 23.033], [6.875, 1.484, 15.87], [8.457, 8.231, 18.934], [4.906, 8.601, 21.024], [4.899, 0.629, 21.22], [6.636, 4.567, 19.42], [8.402, 7.354, 22.607], [6.648, 4.766, 21.507], [2.807, 1.668, 15.735], [1.63, 7.191, 17.032], [3.148, -0.483, 21.503], [6.639, 3.398, 22.984], [1.405, 8.602, 21.02], [0.964, 1.653, 17.944], [4.895, 2.104, 22.609], [6.718, 9.77, 19.36], [10.114, 4.097, 19.268], [4.897, 8.551, 18.87], [8.39, 3.353, 21.026], [6.653, 6.206, 23.035], [1.396, 3.351, 21.023], [6.607, 5.865, 17.567], [10.141, 3.398, 22.98], [3.144, 3.402, 22.981], [4.656, 0.264, 13.919], [3.317, 5.789, 15.363], [2.2, 7.618, 12.59], [3.084, 0.901, 12.538], [8.732, 2.841, 15.733], [1.462, 8.647, 15.052], [5.93, 2.133, 13.98], [10.485, 2.462, 14.14], [7.978, 4.24, 17.283], [4.197, 7.432, 10.58], [8.02, 7.984, 15.34], [2.183, 3.763, 14.692], [10.308, 7.198, 18.906], [7.703, 6.212, 12.982], [1.402, 9.685, 17.156], [9.372, 4.63, 13.232], [10.026, 4.69, 15.496], [1.205, -0.015, 13.621], [10.172, 7.429, 15.351], [5.309, 5.704, 14.002], [6.229, 9.065, 15.125]]}, "run_times": ["melt and quench of 2 cells with the learned potential PET-MAD, 64 runs (164 atoms): 2,254 to 5,238 s each on 4 vCPUs (AMD EPYC, Intel Xeon).", "r²SCAN relaxation, 128 runs (164 atoms): 128 to 759 s each on 16 vCPUs (AMD EPYC, Intel Xeon).", "HSE06 single point, 4 runs (164 atoms): 476 to 512 s each on 16 vCPUs (AMD EPYC)."]}